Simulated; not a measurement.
{"material": "amorphous SiO₂/largely crystalline HfO₂ with an oxide layer of 50% B and 50% La", "family": "dipole layers between amorphous silica and largely crystalline hafnia", "design": {"dopant": "B", "codopant": "La", "share": 50}, "added_cations_1e14_per_cm2": {"B": 3.63, "La": 3.63}, "method": "Learned potentials made this structure. NEP89 quenched the two films, and PET-MAD relaxed them, and then, with every mass set to 25 u, melted the middle of the stack at 5000 K, held it at 3200 K for 4.5 ps, cooled it to 1400 K in 9 ps and then to 100 K, and relaxed it. r²SCAN at 500 eV (PAW, Γ point, dipole correction) then relaxed it for up to 12 steps, towards 0.12 eV/Å. Atoms tagged 0 stayed where the potentials put them, and those tagged 2 moved as one body. The undoped stacks' and crystalline oxides' values were calculated beforehand in the DFT code, with the same PAW files. A threshold shift is the vacuum step of a blank, which is the same stack with a layer of HfO₂, less this stack's.", "check_against_measurements": "This method missed its check: for six elements, differences between mean shifts were 0.32 V off, where 0.25 was allowed and predicting no change gives 0.44. That supports a large change's direction, and not its size. The other quantities are unchecked.", "limits": "There is no silicon channel, gate metal or fixed charge, and the layer was put at the interface by hand. The potentials have no explicit long-range electrostatics. PET-MAD's energies favour large dipoles more than r²SCAN's do, so it probably exaggerates differences between layers. The slab's free faces can set its gap. The melt's height is fixed by an assumed volume for each oxide, which the added thickness mostly repeats.", "note": "This is one small glass. Its step scatters from glass to glass by 0.6 to 1.2 V, depending on the layer, so only the mean of many is a prediction. A state's shares are as the DFT code divides it among the atoms, and another division would give other shares.", "zero_of_the_shifts": "The blank only adds HfO₂ to HfO₂, which should shift nothing, yet its vacuum step lies 0.26 ± 0.05 V from that of the stack with no layer, for an unknown cause. So the zero of these shifts is unsure by about that much, and those from the blank were mostly more negative than the measured ones.", "threshold_shift_of_all_cells_V": {"mean": -0.439, "standard_error": 0.071, "cells": 127, "mean_from_the_stack_with_no_layer": -0.179}, "r2SCAN": {"vacuum_step_hafnia_less_silica_eV": -1.159, "slab_gap_eV": 4.055, "highest_filled_state_shares": {"O": 0.94, "Si": 0.03, "Hf": 0.01, "La": 0.02, "B": 0.0}, "lowest_empty_state_shares": {"O": 0.5, "Si": 0.0, "Hf": 0.47, "La": 0.02, "B": 0.0}, "threshold_shift_V": -0.192, "largest_force_left_eV_per_angstrom": 0.093, "dopants": {"B": {"effective_coordination_number": 2.94, "oxygen_bond_angstrom": 1.371, "share_of_its_oxygens_on_Si": 0.36, "share_of_its_oxygens_on_Hf": 0.55}, "La": {"effective_coordination_number": 5.25, "oxygen_bond_angstrom": 2.438, "share_of_its_oxygens_on_Si": 0.45, "share_of_its_oxygens_on_Hf": 0.6}}, "Si_O_Si_bridges": 42, "oxygens_on_one_Si": 12, "O_O_bonds": 0}, "structure_from_the_learned_potentials": {"cell_angstrom": [10.5, 10.5, 29.0], "elements": "O O O O Si O O Si O Si O Si O O O O O Si Si O O Si Si Si O Si O O O Si O O O Si Si O O O Si O Si O O Si O Si O O Si O O O O O Si O O O O O O Si O Si Si O O O Si O O Si O O Hf O O O O O Hf O Hf Hf O O O Hf Hf O Hf Hf O O Hf Hf O O O O O O O O O Hf O O Hf Hf O O O O O O O Hf O O O Hf Hf Hf O Hf Hf O O O Hf O O O Hf O O O Hf O Hf O Hf O La O La B B La O O La O O O B O O O O B O O", "tags": "11101010110011101010101001111111010100000111000000000001100111001111000111221212221211212222211111112212122121221211212111211122221221122111212211111111111111111111", "positions_angstrom": [[2.923, 5.495, 11.499], [10.423, 6.478, 12.097], [9.424, 1.565, 12.033], [5.884, 2.443, 5.597], [0.431, 1.727, 11.453], [0.564, 1.267, 5.512], [7.198, 7.868, 12.279], [8.22, 1.629, 8.397], [8.757, 4.553, 11.748], [4.581, 5.342, 11.309], [4.979, 0.571, 7.363], [3.121, 4.092, 7.78], [7.334, 10.37, 11.387], [0.733, 9.314, 9.819], [1.376, 8.389, 12.377], [8.508, 2.124, 5.358], [9.478, 9.124, 11.712], [9.2, 8.319, 5.975], [1.694, 8.257, 9.075], [8.0, 7.351, 5.369], [5.483, 1.123, 9.861], [5.835, 0.018, 8.616], [6.546, 4.357, 15.888], [1.862, 1.843, 8.875], [3.276, 1.653, 5.729], [4.521, 7.736, 9.169], [8.186, 2.008, 9.95], [3.027, 4.954, 9.112], [8.963, 6.148, 9.589], [1.938, 5.434, 10.212], [7.069, 2.128, 12.581], [1.329, 6.823, 9.677], [7.012, 6.582, 7.646], [9.722, 5.502, 10.907], [3.934, 6.487, 6.267], [3.187, 8.55, 9.622], [9.583, 1.3, 7.594], [5.411, 6.386, 5.573], [4.66, 1.943, 6.547], [0.157, 7.94, 5.325], [6.974, 6.236, 6.044], [1.069, 2.884, 12.388], [3.072, 1.948, 9.914], [7.901, 1.39, 11.419], [1.915, 0.639, 7.783], [9.534, 1.0, 5.991], [1.792, 3.168, 7.912], [2.84, 7.321, 5.408], [8.152, 7.243, 8.606], [7.395, 0.229, 8.209], [2.162, 9.77, 5.522], [4.149, 7.168, 7.709], [7.429, 4.682, 5.726], [3.195, 5.057, 6.492], [1.643, 8.293, 5.905], [4.202, 1.542, 12.204], [4.975, 6.545, 10.176], [9.048, 9.944, 5.724], [7.467, 2.858, 7.639], [6.614, 2.771, 15.424], [5.303, 5.664, 12.678], [7.929, 8.837, 11.28], [4.41, 3.12, 7.636], [1.981, 0.748, 6.138], [4.486, 2.149, 10.679], [0.558, 1.833, 9.858], [5.536, 8.99, 8.96], [0.546, 4.633, 10.397], [7.337, 3.072, 6.031], [9.196, 7.953, 7.578], [1.437, 8.235, 7.502], [0.516, 9.389, 11.411], [0.042, 9.574, 15.163], [5.16, 7.961, 17.821], [2.242, 0.454, 23.247], [0.489, 6.853, 23.671], [4.006, 3.148, 20.102], [2.245, 9.701, 21.662], [7.624, 8.499, 19.903], [5.742, 9.708, 21.659], [9.241, 0.456, 23.245], [5.742, 7.181, 21.86], [9.331, 9.629, 19.47], [5.742, 0.458, 23.243], [6.901, 4.088, 17.461], [8.298, 0.131, 17.953], [5.742, 1.931, 21.853], [7.76, 2.031, 17.251], [7.493, 8.295, 22.143], [7.492, 4.413, 23.616], [5.741, 5.708, 23.248], [0.493, 3.041, 22.145], [3.993, 4.412, 23.619], [2.311, 9.132, 18.796], [7.127, 7.256, 18.438], [8.738, 9.499, 16.063], [5.864, 1.949, 18.297], [2.533, 7.213, 17.261], [9.397, 2.985, 17.798], [0.31, 0.456, 19.458], [0.492, 4.411, 23.616], [9.242, 7.176, 21.85], [0.268, 8.251, 20.121], [7.495, 6.855, 23.67], [7.671, 7.819, 16.633], [7.493, 3.045, 22.142], [2.242, 7.174, 21.857], [8.7, 1.167, 15.699], [3.991, 8.293, 22.147], [9.365, 4.297, 19.414], [7.492, 9.663, 23.618], [0.49, 9.66, 23.613], [7.57, 3.346, 19.975], [2.242, 1.924, 21.855], [0.842, 5.452, 18.914], [2.283, 10.258, 16.185], [3.99, 6.854, 23.675], [5.744, 3.871, 19.328], [9.243, 1.927, 21.855], [5.635, 5.818, 18.884], [3.499, 4.544, 18.015], [2.203, 3.871, 19.385], [3.991, 3.044, 22.144], [4.239, 6.187, 17.301], [0.435, 3.197, 20.123], [2.229, 0.41, 19.708], [2.241, 5.704, 23.248], [5.741, 4.459, 21.661], [3.991, 1.604, 23.671], [3.993, 9.662, 23.62], [2.032, 8.967, 14.574], [7.491, 1.605, 23.668], [9.239, 9.704, 21.66], [7.274, 9.511, 14.65], [3.718, 9.254, 17.211], [9.243, 4.454, 21.659], [0.492, 1.602, 23.674], [8.601, 6.004, 18.866], [0.929, 7.449, 18.455], [9.976, 8.615, 17.732], [9.242, 5.707, 23.242], [2.097, 2.064, 18.448], [0.493, 8.29, 22.142], [2.244, 4.453, 21.664], [6.262, 7.138, 14.156], [1.146, 7.068, 14.188], [8.776, 3.53, 13.681], [1.408, 2.617, 13.713], [3.278, 1.037, 13.123], [5.993, 0.698, 14.247], [3.822, 8.288, 15.322], [1.11, 0.321, 11.903], [0.646, 1.388, 16.58], [2.571, 1.924, 13.946], [5.203, 0.3, 16.693], [7.614, 5.137, 14.954], [5.069, 0.9, 17.931], [4.859, 3.737, 10.804], [7.815, 8.354, 9.733], [5.228, 5.325, 15.79], [4.147, 0.303, 18.752], [0.77, 7.179, 12.909], [0.554, 2.901, 14.711], [3.356, 10.253, 13.502]]}, "structure_after_r2SCAN": {"cell_angstrom": [10.5, 10.5, 29.0], "elements": "O O O O Si O O Si O Si O Si O O O O O Si Si O O Si Si Si O Si O O O Si O O O Si Si O O O Si O Si O O Si O Si O O Si O O O O O Si O O O O O O Si O Si Si O O O Si O O Si O O Hf O O O O O Hf O Hf Hf O O O Hf Hf O Hf Hf O O Hf Hf O O O O O O O O O Hf O O Hf Hf O O O O O O O Hf O O O Hf Hf Hf O Hf Hf O O O Hf O O O Hf O O O Hf O Hf O Hf O La O La B B La O O La O O O B O O O O B O O", "tags": "11101010110011101010101001111111010100000111000000000001100111001111000111221212221211212222211111112212122121221211212111211122221221122111212211111111111111111111", "positions_angstrom": [[2.9, 5.448, 11.477], [10.383, 6.374, 12.033], [9.44, 1.446, 11.998], [5.884, 2.443, 5.597], [0.445, 1.636, 11.428], [0.564, 1.267, 5.512], [7.177, 7.75, 12.187], [8.22, 1.629, 8.397], [8.768, 4.418, 11.631], [4.561, 5.314, 11.272], [4.979, 0.571, 7.363], [3.121, 4.092, 7.78], [7.324, 10.31, 11.405], [0.684, 9.29, 9.783], [1.384, 8.258, 12.243], [8.508, 2.124, 5.358], [9.47, 9.05, 11.716], [9.2, 8.319, 5.975], [1.682, 8.25, 9.069], [8.0, 7.351, 5.369], [5.495, 1.113, 9.863], [5.835, 0.018, 8.616], [6.59, 4.075, 15.687], [1.862, 1.843, 8.875], [3.276, 1.653, 5.729], [4.505, 7.745, 9.169], [8.204, 1.981, 9.944], [3.041, 4.962, 9.096], [8.953, 6.124, 9.549], [1.93, 5.414, 10.181], [7.072, 2.093, 12.497], [1.331, 6.809, 9.662], [7.012, 6.582, 7.646], [9.707, 5.412, 10.828], [3.934, 6.487, 6.267], [3.17, 8.562, 9.616], [9.583, 1.3, 7.594], [5.411, 6.386, 5.573], [4.66, 1.943, 6.547], [0.157, 7.94, 5.325], [6.974, 6.236, 6.044], [1.085, 2.811, 12.337], [3.075, 1.939, 9.901], [7.913, 1.327, 11.383], [1.915, 0.639, 7.783], [9.534, 1.0, 5.991], [1.792, 3.168, 7.912], [2.84, 7.321, 5.408], [8.152, 7.243, 8.606], [7.395, 0.229, 8.209], [2.162, 9.77, 5.522], [4.149, 7.168, 7.709], [7.429, 4.682, 5.726], [3.195, 5.057, 6.492], [1.643, 8.293, 5.905], [4.193, 1.564, 12.175], [4.944, 6.548, 10.171], [9.048, 9.944, 5.724], [7.467, 2.858, 7.639], [6.694, 2.505, 15.225], [5.274, 5.588, 12.643], [7.924, 8.773, 11.27], [4.41, 3.12, 7.636], [1.981, 0.748, 6.138], [4.494, 2.151, 10.65], [0.556, 1.782, 9.842], [5.527, 8.993, 8.963], [0.549, 4.587, 10.302], [7.337, 3.072, 6.031], [9.196, 7.953, 7.578], [1.437, 8.235, 7.502], [0.495, 9.318, 11.378], [0.145, 9.438, 14.901], [5.328, 7.578, 17.409], [2.35, 0.019, 22.92], [0.597, 6.418, 23.344], [4.104, 2.7, 19.814], [2.353, 9.266, 21.336], [7.745, 8.094, 19.572], [5.851, 9.273, 21.332], [9.349, 0.021, 22.918], [5.85, 6.746, 21.533], [9.452, 9.244, 19.149], [5.85, 0.023, 22.917], [6.964, 3.812, 17.252], [8.402, -0.184, 17.692], [5.85, 1.496, 21.527], [7.852, 1.736, 17.026], [7.601, 7.86, 21.816], [7.601, 3.978, 23.289], [5.85, 5.273, 22.921], [0.602, 2.606, 21.818], [4.101, 3.977, 23.293], [2.483, 8.682, 18.564], [7.268, 6.866, 18.108], [8.84, 9.267, 15.796], [5.954, 1.612, 18.035], [2.671, 6.857, 16.933], [9.51, 2.683, 17.503], [0.453, 0.046, 19.14], [0.6, 3.976, 23.29], [9.351, 6.741, 21.524], [0.366, 7.829, 19.791], [7.603, 6.42, 23.343], [7.812, 7.536, 16.332], [7.601, 2.61, 21.816], [2.35, 6.739, 21.53], [8.795, 0.927, 15.466], [4.099, 7.858, 21.82], [9.487, 3.947, 19.12], [7.6, 9.228, 23.291], [0.599, 9.225, 23.287], [7.679, 2.964, 19.647], [2.35, 1.489, 21.529], [1.001, 5.068, 18.608], [2.368, 9.912, 16.038], [4.098, 6.419, 23.348], [5.808, 3.539, 19.078], [9.351, 1.492, 21.529], [5.731, 5.52, 18.701], [3.724, 4.112, 17.816], [2.315, 3.462, 19.097], [4.1, 2.609, 21.818], [4.331, 5.801, 17.103], [0.534, 2.794, 19.803], [2.36, -0.01, 19.419], [2.35, 5.269, 22.922], [5.85, 4.024, 21.334], [4.099, 1.169, 23.344], [4.101, 9.227, 23.293], [2.145, 8.775, 14.357], [7.599, 1.17, 23.342], [9.348, 9.269, 21.333], [7.332, 9.316, 14.462], [3.867, 8.902, 16.945], [9.351, 4.019, 21.332], [0.6, 1.167, 23.348], [8.788, 5.665, 18.502], [1.035, 7.075, 18.116], [10.113, 8.294, 17.408], [9.35, 5.272, 22.916], [2.223, 1.676, 18.151], [0.601, 7.855, 21.815], [2.352, 4.018, 21.337], [6.294, 7.002, 14.118], [1.215, 6.894, 14.05], [8.873, 3.422, 13.593], [1.429, 2.542, 13.66], [3.285, 0.954, 13.037], [6.032, 0.49, 14.002], [3.96, 8.099, 14.992], [1.122, 0.232, 11.884], [0.753, 1.121, 16.321], [2.522, 1.744, 13.908], [5.27, 0.001, 16.413], [7.664, 4.929, 14.843], [5.162, 0.572, 17.662], [4.864, 3.731, 10.738], [7.824, 8.368, 9.704], [5.243, 4.983, 15.557], [4.273, -0.068, 18.496], [0.787, 7.045, 12.795], [0.606, 2.879, 14.661], [3.424, 10.154, 13.324]]}, "run_times": ["melt and quench of 2 cells with the learned potential PET-MAD, 64 runs (164 atoms): 2,577 to 6,967 s each on 4 vCPUs (AMD EPYC, Intel Xeon).", "r²SCAN relaxation, 128 runs (164 atoms): 108 to 1,309 s each on 16 vCPUs (AMD EPYC, Intel Xeon).", "HSE06 single point, 4 runs (164 atoms): 462 to 639 s each on 16 vCPUs (AMD EPYC)."]}